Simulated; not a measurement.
{"formula": "Bi2NiO6", "space_group": "P4_2/mnm", "property": "relaxed structure and formation energy", "method": {"name": "r²SCAN", "program": "dft", "known_error": "On oxides and halides in our tests, it missed measured formation enthalpies by 0.07 eV per atom and volumes by 1% on average. Its competing phases and elements may have used one too. Put on one zero, their energies agreed within 0.13 meV per atom in nine of ten, but about one magnetic run in fifty ended in another state."}, "notes": ["A learned potential took the relaxation's first steps, and DFT finished it. No distortion of lower symmetry was looked for, except any that an order of spins or orbitals brings, so the crystal may be unstable against one.", "The values with spin–orbit coupling rest on a further run, with no atom moved and the spins started along c. All the others leave it out. In our tests on four compounds of Pb, formation energies lay 0.12 eV per atom below measured enthalpies on average without the coupling, and 0.03 below with it.", "The hull is built from a list of measured and predicted phases of these elements, in the same method. Most of those were relaxed by a learned potential and then loosely by DFT, which in a few left the potential's cell as it was.", "In our tests the cohesive energies of 22 transition metals missed by 0.4 eV per atom on average, and a compound carries its elements' errors in proportion.", "Without spin–orbit coupling, which lowers free atoms of Tl, Pb, Bi and Po, the cohesive energy is too high.", "A label such as O1 counts that element's sites, in the structure's order.", "Our list of phases has no other structure of this formula, so none was compared.", "The relaxed crystal is itself among the listed phases, one from the Materials Project.", "Without a U, r²SCAN can turn an insulating oxide or halide with moments into a metal.", "r²SCAN can give a metal moments that are too large, or that the real one lacks, and can choose the wrong order."], "structure": {"cell": {"a": 4.818, "c": 9.725}, "sites": [["Bi", "4e", 0, 0, 0.3331], ["Ni", "2a", 0, 0, 0], ["O", "4f", 0.2975, 0.2975, 0], ["O", "8j", 0.3107, 0.3107, 0.3388]], "relaxed_in": "r²SCAN", "before_relaxation": {"source": "a calculated one from the Materials Project", "space_group": "P4_2/mnm", "cell": {"a": 4.83, "c": 9.764}, "sites": [["Bi", "4e", 0, 0, 0.3333], ["Ni", "2a", 0, 0, 0], ["O", "4f", 0.2956, 0.2956, 0], ["O", "8j", 0.3115, 0.3115, 0.34]]}}, "values": {"formation_energy_eV_per_atom": -0.976, "energy_above_hull_meV_per_atom": 56, "cohesive_energy_eV_per_atom": 3.89, "band_gap_eV": 0.0, "states_at_fermi_level_per_eV_per_atom": null, "unenhanced_sommerfeld_coefficient_mJ_per_K2_per_mol_of_atoms": null, "density_g_per_cm3": 8.42, "volume_Å3_per_atom": 12.54, "magnetic_order": "antiferromagnetic", "kind_of_order_is_decided_in_this_method": true, "net_moment_μB_per_formula_unit": 0.0, "formation_energy_with_spin_orbit_eV_per_atom": -0.871, "band_gap_with_spin_orbit_eV": 0.0, "states_at_fermi_level_with_spin_orbit_per_eV_per_atom": null, "dimensions_of_bonding": 3, "is_polar": false, "nearest_neighbours_Å": {"Ni–O": 2.03, "Bi–O": 2.11}, "neighbours": {"Bi": "6 O (2 at 2.11, 2 at 2.12 and 2 at 2.13 Å) [BiO₆ octahedron, angles 75 to 102°]", "Ni": "6 O at 2.03 Å [NiO₆ octahedron, angles 79 to 101°]", "O1": "1 Ni at 2.03 Å and 2 Bi at 2.13 Å", "O2": "1 Ni at 2.03 Å and 2 Bi at 2.11 and 2.12 Å"}, "shortest_distances_of_other_pairs_Å": {"Bi–Ni": 3.24, "Bi–Bi": 3.25}, "lowest_mixture_of_other_formulas": [{"formula": "BiO2", "space_group": "C2/c", "share_of_atoms": 0.667, "formation_energy_eV_per_atom": -1.1, "structure_is_from": "the Materials Project"}, {"formula": "Ni2O3", "space_group": "R-3c", "share_of_atoms": 0.278, "formation_energy_eV_per_atom": -1.069, "structure_is_by_analogy": true}, {"formula": "O2", "space_group": "C2/m", "share_of_atoms": 0.056, "formation_energy_eV_per_atom": -0.028, "structure_is_from": "the Materials Project"}], "energy_above_that_mixture_meV_per_atom": 56}, "notes_on_the_results": {"notes": ["The formation energy is relative to rhombohedral Bi, ferromagnetic fcc Ni and O₂ molecules.", "Any gap is under 0.05 eV, as the valence and conduction bands touch or nearly do.", "With spin–orbit coupling any gap is at most 0.02 eV.", "No value is given for the states at the Fermi level or the Sommerfeld coefficient, since the states vary too steeply with energy there for an average to describe them."]}, "run_times": {"relaxation_and_ground_state": ["r²SCAN single point, 4 runs (18 atoms): from 8 s (75 k-points, spin-polarised) to 16 s (384 k-points) on 4 vCPUs, summing to 49 s.", "r²SCAN single point, 7 runs (spin-polarised): from 8 s (18 atoms, 128 k-points, light settings) to 70 s (36 atoms, 192 k-points) on 16 vCPUs (AMD EPYC), summing to 3.0 min.", "r²SCAN relaxation, 3 runs (18 atoms): from 28 s (384 k-points, spin-polarised, 4 steps) to 90 s (192 k-points, 7 steps) on 4 vCPUs, summing to 2.9 min.", "r²SCAN relaxation (36 atoms, 90 k-points, spin-polarised, 5 steps): 51 s on 16 vCPUs (AMD EPYC).", "r²SCAN single point with band energies, 2 runs (36 atoms, 192 k-points, spin-polarised): 74 s (bands at 18 k-points) and 3.1 min (bands at 120 k-points) on 16 vCPUs (AMD EPYC).", "r²SCAN single point with density of states (36 atoms, 54 k-points, 432-point k-mesh for the density of states, spin-polarised): 2.1 min on 16 vCPUs (AMD EPYC).", "r²SCAN+SOC single point with density of states (36 atoms, 54 k-points, 432-point k-mesh for the density of states): 22 min on 16 vCPUs (AMD EPYC).", "r²SCAN+SOC single point with band energies (36 atoms, 54 k-points, bands at 15 k-points): 7.9 min on 16 vCPUs (AMD EPYC).", "Together these used 11 vCPU-hours."]}}